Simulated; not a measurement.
{"material": "amorphous Hf₀.₇Ga₀.₃O₁.₈₅ on monolayer MoS₂", "family": "amorphous insulators on monolayer channels", "design": {"channel": "MoS2", "host": "Hf", "guest": "Ga", "share": 0.3, "nitrogen": 0}, "what": "one periodic stack of amorphous Hf₀.₇Ga₀.₃O₁.₈₅ and monolayer MoS₂, with two interfaces", "formula": "Ga12Hf28Mo12H8O78S24", "method": "A stack is periodic, with one perfect trigonal prismatic sheet of 12 formula units between the two faces of a film of the insulator. The film was melted and quenched alone by the learned potential PET-MAD, with every mass set to 25 u, and four hydrogens on each face, which extra anions balance (two H₂O in an oxide). Restraints kept it within 21 Å, the anions apart, and each hydrogen on an anion near its face. That potential, with D3's dispersion, laid the sheet on the film and set the stack's height. Then r²SCAN+rVV10 relaxed its atoms for up to about eight steps at Γ, and r²SCAN at one other k-point lined up the sheet and the film's middle by the potentials at their atoms. The insulator's edges are medians over 6 cells of the glass alone, which PET-MAD quenched and r²SCAN relaxed. They are from PBE0 with 1/ε∞ of exact exchange, in one snapshot of PET-MAD's zero-point and 300 K vibrations. The sheet is cut from the 2H crystal, as r²SCAN+rVV10 relaxes that. Its edges are the free sheet's in HSE06, each moved as spin–orbit coupling moves r²SCAN's. The code is our DFT code, but for the crystal, the spin–orbit shifts and the glass's ε∞, which are VASP's.", "check_against_measurements": {"summary": "This method failed its check, against 20 barriers for holes by photoemission on MoS₂ and WS₂ of one or more layers. A change of insulator was 1.31 eV off (root mean square), where 0.5 was allowed and predicting no change gives 1.28. The values were 1.0 eV off, and the worst, one each of TiO₂ and ZnO, 2.5 eV. Three changes of channel on silica were 0.95 eV off, against 0.57. Six conduction edges by internal photoemission were from 0.4 eV too low to 1.4 eV too high. These figures are from before hydrogen was tethered to the anions in the melt. The channel's gap, which the barrier for electrons subtracts, is unchecked, as are the density, the permittivity and the bonds.", "properties": {}}, "caveats": ["The barriers rest on the dipoles of the film's faces, which the potential and the assumed amount of hydrogen set, and the standard errors leave that out. The potential feels no long-range field, and nothing keeps a film unpolarised. So a stack's barriers are for the film's middle, between faces whose own can differ by 2 eV. An insulator that is grown on a sheet may meet it quite differently, and its screening of the sheet's gap isn't included.", "A stack has a gap if r²SCAN gives it over 0.3 eV at its one k-point. The others are averaged in, and the mean is unsound if they are the majority.", "By our own rule, a cell is partly crystallised if its cations' strongest Bragg peak is over half a perfect crystal's. Glassy ones have 0.15 to 0.4 of it, and some lie between.", "The hybrid's gaps of these glasses can miss those of real films by about 2 eV either way. Silica's is 9.9 eV against a measured 8.9 (Afanas'ev and Stesmans, 2000).", "The quick quench leaves defects in some films, such as molecules of water, or silicon with under four anions."], "against_photoemission": "This very pair wasn't compared. In the check's HfO₂ on multilayer MoS₂, the barrier for holes is 0.19 eV above the median of 2 series of measurements (whose values span 0.2 eV). This design may miss by another amount.", "this_stack": {"electron_barrier_ev": 2.6, "hole_barrier_ev": 1.279, "r2scan_gap_at_one_k_point_ev": 2.096}, "mean_of_all_stacks": {"electron_barrier_ev": 1.877, "hole_barrier_ev": 2.002, "percent_with_a_gap": 100.0}, "partly_crystallised": false, "strongest_bragg_peak_of_the_cations": 0.317, "closest_pair_across_without_hydrogen": {"atoms": "S–O", "angstrom": 2.82}, "hydrogens_on_no_anion": 0, "oxygens_with_two_or_more_hydrogens": 0, "quench_ps": 14.4, "structure_from_learned_potential": {"lattice_angstrom": [[11.0, 0.0, 0.0], [-5.5, 9.526, 0.0], [0.0, 0.0, 24.086]], "sites_fractional": [["Mo", 0.1928, 0.6763, 0.0643], ["S", 0.8602, 0.3441, 0.0011], ["S", 0.8595, 0.3421, 0.1305], ["Mo", 0.3595, 0.0119, 0.0642], ["S", 0.0274, 0.6789, 0.002], ["S", 0.0289, 0.6785, 0.1302], ["Mo", 0.1924, 0.1767, 0.0646], ["S", 0.8616, 0.8438, 0.0003], ["S", 0.8595, 0.8436, 0.1292], ["Mo", 0.3578, 0.5091, 0.0631], ["S", 0.0264, 0.1777, 0.0002], ["S", 0.0261, 0.1763, 0.1293], ["Mo", 0.5273, 0.8451, 0.0625], ["S", 0.1894, 0.5084, 0.9995], ["S", 0.194, 0.5105, 0.1288], ["Mo", 0.5262, 0.3434, 0.0649], ["S", 0.1921, 0.0104, 0.0002], ["S", 0.194, 0.0121, 0.1295], ["Mo", 0.6946, 0.6772, 0.0642], ["S", 0.3594, 0.3422, 0.9996], ["S", 0.3588, 0.3449, 0.1287], ["Mo", 0.86, 0.0104, 0.0644], ["S", 0.5278, 0.6774, 0.9988], ["S", 0.5252, 0.6772, 0.127], ["Mo", 0.6937, 0.1779, 0.0649], ["S", 0.3583, 0.8452, 0.9993], ["S", 0.3614, 0.8438, 0.1266], ["Mo", 0.8614, 0.5099, 0.0662], ["S", 0.5276, 0.1785, 0.0001], ["S", 0.5262, 0.1772, 0.1293], ["Mo", 0.0278, 0.845, 0.0655], ["S", 0.696, 0.5091, 0.0016], ["S", 0.6927, 0.5111, 0.1298], ["Mo", 0.0254, 0.3428, 0.0652], ["S", 0.6949, 0.0132, 0.9993], ["S", 0.6917, 0.0098, 0.1282], ["Ga", 0.9875, 0.3899, 0.7786], ["O", 0.9962, 0.0047, 0.7601], ["O", 0.9346, 0.2156, 0.6421], ["Hf", 0.5334, 0.2502, 0.7686], ["Hf", 0.342, 0.4099, 0.7573], ["O", 0.8869, 0.4469, 0.4587], ["O", 0.427, 0.4276, 0.5071], ["O", 0.0928, 0.9112, 0.4079], ["O", 0.1946, 0.4483, 0.6065], ["O", 0.3489, 0.6812, 0.8894], ["O", 0.7266, 0.3606, 0.3364], ["Hf", 0.9828, 0.6492, 0.7328], ["O", 0.2053, 0.0048, 0.654], ["O", 0.6368, 0.7483, 0.4914], ["O", 0.9022, 0.5442, 0.9031], ["Ga", 0.0777, 0.8814, 0.3307], ["O", 0.1357, 0.8494, 0.7443], ["O", 0.9326, 0.2631, 0.5275], ["O", 0.0514, 0.5809, 0.8028], ["O", 0.366, 0.5216, 0.4167], ["Hf", 0.3064, 0.0547, 0.4218], ["Hf", 0.5618, 0.3947, 0.558], ["O", 0.9736, 0.4614, 0.2668], ["O", 0.549, 0.4287, 0.7382], ["Hf", 0.5979, 0.9689, 0.4287], ["Hf", 0.401, 0.6044, 0.6182], ["O", 0.2828, 0.9642, 0.3429], ["O", 0.6947, 0.7632, 0.7146], ["O", 0.3696, 0.9085, 0.2439], ["O", 0.1507, 0.4479, 0.478], ["O", 0.8135, 0.9489, 0.6051], ["Ga", 0.4644, 0.6085, 0.4823], ["O", 0.2475, 0.6877, 0.3283], ["Ga", 0.7489, 0.5405, 0.3397], ["O", 0.2569, 0.8386, 0.85], ["Ga", 0.9258, 0.116, 0.5672], ["O", 0.407, 0.7826, 0.4374], ["Hf", 0.8082, 0.8635, 0.7823], ["Hf", 0.3084, 0.7954, 0.5119], ["O", 0.9218, 0.444, 0.5975], ["Ga", 0.3823, 0.9424, 0.7956], ["Hf", 0.9562, 0.6429, 0.5964], ["Ga", 0.7129, 0.1204, 0.7795], ["O", 0.1107, 0.1546, 0.5863], ["Hf", 0.9449, 0.6499, 0.4373], ["O", 0.5456, 0.9765, 0.511], ["O", 0.7286, 0.9913, 0.739], ["O", 0.6068, 0.2694, 0.5048], ["O", 0.397, 0.1876, 0.5711], ["O", 0.1788, 0.1095, 0.4842], ["Hf", 0.6365, 0.5796, 0.6784], ["O", 0.4399, 0.7938, 0.6516], ["O", 0.5144, 0.1002, 0.4137], ["Hf", 0.2294, 0.591, 0.4047], ["O", 0.6771, 0.229, 0.7253], ["O", 0.8905, 0.7775, 0.4712], ["O", 0.4267, 0.5788, 0.8117], ["Hf", 0.7884, 0.7948, 0.5439], ["O", 0.0456, 0.4248, 0.3744], ["O", 0.7224, 0.5194, 0.4153], ["O", 0.7577, 0.5854, 0.559], ["O", 0.8873, 0.9937, 0.5069], ["O", 0.1069, 0.6983, 0.6604], ["O", 0.9479, 0.9422, 0.3325], ["O", 0.3419, 0.9239, 0.5921], ["Hf", 0.7616, 0.9362, 0.316], ["O", 0.2882, 0.9637, 0.497], ["Hf", 0.6595, 0.9028, 0.6598], ["O", 0.8306, 0.6683, 0.7762], ["O", 0.3479, 0.7853, 0.7548], ["O", 0.6831, 0.8389, 0.2443], ["O", 0.3853, 0.0485, 0.7326], ["O", 0.4107, 0.5506, 0.6986], ["O", 0.173, 0.4326, 0.7836], ["O", 0.9565, 0.6612, 0.3495], ["Hf", 0.8013, 0.2917, 0.6528], ["O", 0.6432, 0.3024, 0.6124], ["Hf", 0.7905, 0.5925, 0.8553], ["O", 0.6197, 0.7155, 0.6146], ["O", 0.2057, 0.2539, 0.7027], ["O", 0.8898, 0.8134, 0.8594], ["Hf", 0.263, 0.6398, 0.8149], ["O", 0.3561, 0.2495, 0.4039], ["Hf", 0.1841, 0.0594, 0.7316], ["O", 0.6882, 0.6487, 0.3093], ["Hf", 0.5315, 0.1044, 0.568], ["O", 0.6836, 0.3774, 0.8275], ["O", 0.5586, 0.9181, 0.3433], ["O", 0.1496, 0.6974, 0.4449], ["Ga", 0.3878, 0.8849, 0.3174], ["O", 0.0932, 0.7974, 0.2621], ["O", 0.7635, 0.9418, 0.4034], ["Ga", 0.0701, 0.4536, 0.5514], ["O", 0.1194, 0.6506, 0.5485], ["O", 0.6697, 0.8531, 0.8413], ["Hf", 0.1967, 0.0308, 0.5654], ["O", 0.5507, 0.0888, 0.8187], ["Hf", 0.6828, 0.3145, 0.4286], ["O", 0.6506, 0.0748, 0.6272], ["O", 0.785, 0.2029, 0.4112], ["O", 0.0481, 0.2001, 0.4229], ["O", 0.4884, 0.46, 0.6201], ["O", 0.8345, 0.6098, 0.6688], ["O", 0.9351, 0.4384, 0.7135], ["Hf", 0.2909, 0.8686, 0.6747], ["O", 0.8379, 0.1312, 0.2945], ["Ga", 0.0758, 0.6325, 0.2946], ["O", 0.0052, 0.8391, 0.572], ["Hf", 0.8815, 0.3141, 0.3235], ["O", 0.3791, 0.661, 0.5392], ["Ga", 0.9627, 0.3088, 0.4496], ["O", 0.8618, 0.2464, 0.8189], ["Hf", 0.2544, 0.3087, 0.4536], ["Ga", 0.1245, 0.2769, 0.6419], ["Hf", 0.9595, 0.9849, 0.4324], ["O", 0.6211, 0.5706, 0.889], ["Hf", 0.5311, 0.6854, 0.8782], ["O", 0.3322, 0.2199, 0.7858], ["H", 0.6776, 0.6504, 0.2696], ["H", 0.1896, 0.8507, 0.246], ["H", 0.6851, 0.8902, 0.2116], ["H", 0.4097, 0.8672, 0.2203], ["H", 0.8923, 0.86, 0.8936], ["H", 0.7297, 0.3299, 0.844], ["H", 0.3001, 0.8537, 0.8863], ["H", 0.9932, 0.5616, 0.8918]]}, "structure_after_r2scan": {"lattice_angstrom": [[11.0, 0.0, 0.0], [-5.5, 9.526, 0.0], [0.0, 0.0, 24.086]], "sites_fractional": [["Mo", 0.2294, 0.6905, 0.0633], ["S", 0.8958, 0.3587, 0.999], ["S", 0.8947, 0.3568, 0.1289], ["Mo", 0.3958, 0.0254, 0.0633], ["S", 0.0637, 0.6918, 0.9997], ["S", 0.0642, 0.6914, 0.129], ["Mo", 0.2285, 0.1908, 0.0635], ["S", 0.8973, 0.8581, 0.9986], ["S", 0.8944, 0.8566, 0.1281], ["Mo", 0.3937, 0.5231, 0.062], ["S", 0.062, 0.1911, 0.9986], ["S", 0.0614, 0.1898, 0.1286], ["Mo", 0.5629, 0.8589, 0.0615], ["S", 0.2249, 0.5217, 0.9985], ["S", 0.2294, 0.5238, 0.1282], ["Mo", 0.562, 0.358, 0.0636], ["S", 0.2284, 0.0242, 0.9986], ["S", 0.2296, 0.0249, 0.1287], ["Mo", 0.729, 0.6906, 0.0625], ["S", 0.3949, 0.3559, 0.998], ["S", 0.395, 0.3588, 0.1279], ["Mo", 0.8955, 0.0242, 0.0632], ["S", 0.5614, 0.6915, 0.9969], ["S", 0.5608, 0.6904, 0.126], ["Mo", 0.7288, 0.1918, 0.0633], ["S", 0.3942, 0.8592, 0.9978], ["S", 0.3983, 0.8578, 0.1261], ["Mo", 0.8965, 0.5246, 0.0643], ["S", 0.5624, 0.1921, 0.9983], ["S", 0.5621, 0.1914, 0.1284], ["Mo", 0.0632, 0.8579, 0.064], ["S", 0.7303, 0.523, 0.9996], ["S", 0.7287, 0.5255, 0.1286], ["Mo", 0.0611, 0.3567, 0.064], ["S", 0.7309, 0.0271, 0.9976], ["S", 0.7281, 0.0239, 0.1274], ["Ga", 0.9792, 0.3858, 0.7788], ["O", 0.9875, 0.0002, 0.7589], ["O", 0.924, 0.2113, 0.6426], ["Hf", 0.5255, 0.2466, 0.7697], ["Hf", 0.3341, 0.4048, 0.7567], ["O", 0.8748, 0.4424, 0.4599], ["O", 0.4125, 0.4217, 0.5079], ["O", 0.0815, 0.9088, 0.4088], ["O", 0.1839, 0.4448, 0.6071], ["O", 0.344, 0.677, 0.8898], ["O", 0.7145, 0.3573, 0.3379], ["Hf", 0.9754, 0.6457, 0.7335], ["O", 0.1949, 0.999, 0.6537], ["O", 0.6245, 0.7402, 0.4927], ["O", 0.9088, 0.5577, 0.9034], ["Ga", 0.0645, 0.8754, 0.3319], ["O", 0.1301, 0.8473, 0.7461], ["O", 0.9218, 0.2586, 0.528], ["O", 0.0447, 0.5769, 0.8031], ["O", 0.3536, 0.5174, 0.4166], ["Hf", 0.2952, 0.0513, 0.4221], ["Hf", 0.5484, 0.3889, 0.5582], ["O", 0.9586, 0.4551, 0.2677], ["O", 0.541, 0.4245, 0.7382], ["Hf", 0.5854, 0.965, 0.4286], ["Hf", 0.3908, 0.6001, 0.6185], ["O", 0.2698, 0.9567, 0.344], ["O", 0.6894, 0.7596, 0.7136], ["O", 0.3539, 0.9033, 0.244], ["O", 0.1395, 0.445, 0.4785], ["O", 0.8042, 0.9442, 0.6063], ["Ga", 0.4513, 0.6031, 0.4822], ["O", 0.2336, 0.6821, 0.3285], ["Ga", 0.7357, 0.5365, 0.3416], ["O", 0.2491, 0.8326, 0.8512], ["Ga", 0.9137, 0.1114, 0.5681], ["O", 0.395, 0.7786, 0.4379], ["Hf", 0.8004, 0.8595, 0.7815], ["Hf", 0.296, 0.7906, 0.5125], ["O", 0.911, 0.4397, 0.598], ["Ga", 0.3672, 0.937, 0.7949], ["Hf", 0.9448, 0.6382, 0.5976], ["Ga", 0.7003, 0.114, 0.7804], ["O", 0.1, 0.1508, 0.5862], ["Hf", 0.9331, 0.6454, 0.4386], ["O", 0.5376, 0.9748, 0.5106], ["O", 0.7188, 0.9873, 0.7391], ["O", 0.5937, 0.2651, 0.5052], ["O", 0.3864, 0.1822, 0.5722], ["O", 0.1688, 0.1066, 0.4845], ["Hf", 0.6266, 0.5743, 0.6779], ["O", 0.4297, 0.7893, 0.6519], ["O", 0.5028, 0.0968, 0.4137], ["Hf", 0.2171, 0.5872, 0.4049], ["O", 0.6673, 0.2247, 0.7259], ["O", 0.8784, 0.773, 0.4718], ["O", 0.4189, 0.5737, 0.8114], ["Hf", 0.7765, 0.79, 0.5449], ["O", 0.0334, 0.4213, 0.3747], ["O", 0.7095, 0.515, 0.4172], ["O", 0.7455, 0.5802, 0.5613], ["O", 0.8752, 0.989, 0.5078], ["O", 0.0975, 0.6954, 0.6613], ["O", 0.9347, 0.9362, 0.3337], ["O", 0.3332, 0.9187, 0.5919], ["Hf", 0.7493, 0.9301, 0.3172], ["O", 0.279, 0.9609, 0.4973], ["Hf", 0.6492, 0.898, 0.6603], ["O", 0.8234, 0.6653, 0.777], ["O", 0.3381, 0.7801, 0.755], ["O", 0.6725, 0.8333, 0.2448], ["O", 0.3785, 0.0452, 0.7313], ["O", 0.404, 0.5478, 0.6989], ["O", 0.1647, 0.4277, 0.7835], ["O", 0.9436, 0.6561, 0.3508], ["Hf", 0.7901, 0.2872, 0.6532], ["O", 0.6326, 0.2988, 0.6129], ["Hf", 0.785, 0.5903, 0.8557], ["O", 0.6086, 0.7111, 0.6149], ["O", 0.1979, 0.2502, 0.7021], ["O", 0.8823, 0.8125, 0.8588], ["Hf", 0.2569, 0.6349, 0.8148], ["O", 0.3443, 0.2459, 0.4038], ["Hf", 0.176, 0.0558, 0.7311], ["O", 0.678, 0.6484, 0.3123], ["Hf", 0.5215, 0.1, 0.568], ["O", 0.6816, 0.3759, 0.8275], ["O", 0.5452, 0.9122, 0.3432], ["O", 0.1377, 0.6933, 0.4454], ["Ga", 0.3745, 0.8786, 0.3173], ["O", 0.0784, 0.7911, 0.2631], ["O", 0.7511, 0.9379, 0.4042], ["Ga", 0.0585, 0.4494, 0.5519], ["O", 0.1084, 0.6464, 0.5494], ["O", 0.6618, 0.8495, 0.8408], ["Hf", 0.1854, 0.0271, 0.5656], ["O", 0.5374, 0.0825, 0.8189], ["Hf", 0.671, 0.3104, 0.4292], ["O", 0.6412, 0.0706, 0.6273], ["O", 0.7737, 0.1999, 0.4115], ["O", 0.0357, 0.1959, 0.4235], ["O", 0.4765, 0.4548, 0.6203], ["O", 0.8256, 0.6041, 0.6704], ["O", 0.9257, 0.4344, 0.7139], ["Hf", 0.2825, 0.8647, 0.6743], ["O", 0.826, 0.1251, 0.2962], ["Ga", 0.0607, 0.6259, 0.2959], ["O", 0.9959, 0.834, 0.5722], ["Hf", 0.8682, 0.3082, 0.325], ["O", 0.3685, 0.6574, 0.5396], ["Ga", 0.952, 0.3054, 0.4503], ["O", 0.8505, 0.2428, 0.8189], ["Hf", 0.2427, 0.3042, 0.4538], ["Ga", 0.114, 0.2729, 0.642], ["Hf", 0.9466, 0.9807, 0.4331], ["O", 0.6152, 0.5664, 0.8896], ["Hf", 0.5251, 0.6811, 0.8773], ["O", 0.3239, 0.2148, 0.7858], ["H", 0.6632, 0.6504, 0.2728], ["H", 0.1745, 0.8444, 0.2469], ["H", 0.6742, 0.8857, 0.2125], ["H", 0.3962, 0.8662, 0.2193], ["H", 0.8861, 0.8621, 0.8923], ["H", 0.7344, 0.3306, 0.84], ["H", 0.2958, 0.8481, 0.8866], ["H", 0.9976, 0.5812, 0.8867]]}, "definitions": "The barrier for holes is the channel's valence edge less the insulator's, and that for electrons is the insulator's conduction edge less the channel's. By our own rule, the glass's valence edge passes over one filled level for every 20 anions, which in oxides usually puts it 0.2 to 0.7 eV under the highest, and with nitrogen can put it further. Its conduction edge passes over up to as many empty levels that are spread over fewer than ten atoms.", "run_times": ["r²SCAN and HSE06 on the channel in our DFT code, 2 runs (3 to 12 atoms): 8 to 30 s each on 16 vCPUs (AMD EPYC, Intel Xeon).", "melt, quench and vibrations of the glass with PET-MAD, 6 runs (114 atoms): 1,248 to 3,515 s each on 4 vCPUs (AMD EPYC, Intel Xeon).", "r²SCAN relaxation of the glass in our DFT code, 6 runs (114 atoms): 141 to 385 s each on 16 vCPUs (AMD EPYC).", "levels of the glass in our DFT code, once with HSE06 and twice with dielectric-dependent PBE0, 6 runs (114 atoms): 635 to 1,113 s each on 16 vCPUs (AMD EPYC, Intel Xeon).", "melt and quench of the film with PET-MAD, 16 runs (126 atoms): 1,435 to 2,856 s each on 4 vCPUs (AMD EPYC, Intel Xeon).", "relaxation of the sheet on the film with PET-MAD and D3, 16 runs (162 atoms): 470 to 765 s each on 4 vCPUs (AMD EPYC).", "r²SCAN+rVV10 relaxation of the stack in our DFT code, 16 runs (162 atoms): 79 to 251 s each on 16 vCPUs (AMD EPYC, Intel Xeon)."]}